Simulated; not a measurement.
{"formula": "Tl2AgVCl6", "space_group": "C2/m", "property": "band gap", "method": {"name": "HSE06, without phonons or spin–orbit coupling, but for the values that name the coupling", "program": "dft", "known_error": "In our tests on 44 magnetic insulators of 3d metals, HSE06 missed the measured gap, mostly an edge of absorption, by 0.7 eV on average, and was usually too wide."}, "notes": ["Whether the gap is direct is judged in the zone of the magnetic cell, which is twice as large as the crystal's primitive cell and folds its bands.", "Excitations within a partly filled d shell can absorb light far below this gap.", "That is with the moments along c, and is only an estimate, since a magnet's band edges may be other states in the two methods.", "The remaining notes are on the crystal's structure and ground state.", "r²SCAN+U+rVV10 can choose the wrong magnetic order, or give one to a crystal that really has none.", "With a U, an order of the d orbitals can distort a crystal far more than it really does."], "structure": {"cell": {"a": 11.955, "b": 6.867, "c": 6.44, "beta": 91.46}, "sites": [["Tl", "4i", 0.3348, 0, 0.6846], ["Ag", "2a", 0, 0, 0], ["V", "2c", 0, 0, 0.5], ["Cl", "4i", 0.1638, 0, 0.2903], ["Cl", "8j", 0.0833, 0.2476, 0.7149]], "relaxed_in": "r²SCAN+U+rVV10 (U = 1 eV on V)", "starting_structure": "a calculated one, made by putting other elements into a structure from the Materials Project or the Crystallography Open Database and relaxing it with the learned potential PET-OMat"}, "values": {"band_gap_eV": 2.62, "gap_type": "indirect", "least_direct_gap_eV": 2.67, "band_gap_with_spin_orbit_eV": 2.61, "sizes_of_the_largest_moments_within_atomic_spheres_μB": {"V": 1.75}}, "ground_state": {"method": "r²SCAN+U+rVV10", "program": "dft", "energy_above_hull_meV_per_atom": 20, "band_gap_eV": 1.29, "band_gap_with_spin_orbit_eV": 1.28, "magnetic_order": "antiferromagnetic"}, "notes_on_the_results": {"notes": ["The gap with spin–orbit coupling is HSE06's, less the 0.01 eV that the coupling takes from the gap in r²SCAN+U+rVV10 on this structure.", "The remaining notes are on the crystal's structure and ground state.", "The crystal's relaxation began in space group P-3m1 with 10 atoms in the primitive cell, and didn't keep that symmetry."]}, "run_times": {"this_property": ["HSE06 single point with band energies (20 atoms, 18 k-points, bands at 6 k-points, spin-polarised): 71 s on 16 vCPUs (AMD EPYC)."]}}